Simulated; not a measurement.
{"formula": "Y3GaS", "space_group": "P2_1/m", "property": "plasma frequency and Fermi velocity", "method": {"name": "r²SCAN+rVV10", "program": "The DFT code and BoltzTraP2 26.3.1", "known_error": "In our tests on 28 metals, its plasma frequencies missed the measured ones by 13% in the median and were mostly too high, most of all in the magnets Fe and FeSn, at 1.7 and 2.6 times the measured."}, "notes": ["BoltzTraP2 interpolated the bands from 326 irreducible k-points. The sums over the Fermi surface are at 300 K, without spin–orbit coupling. The plasma frequency is Drude's, unscreened. All electrons are taken to have one mean free path λ, which isn't calculated. Correlations that make electrons heavier are left out.", "These are the figures of the magnetic order that is given, and can change much with that order."], "caution": "The crystal's structure or ground state is in some doubt; see the notes after the results.", "structure": {"cell": {"a": 7.917, "b": 3.911, "c": 8.326, "beta": 98.66}, "sites": [["Y", "2e", 0.0802, 0.25, 0.3172], ["Y", "2e", 0.3052, 0.25, 0.9704], ["Y", "2e", 0.612, 0.25, 0.371], ["Ga", "2e", 0.6528, 0.25, 0.7528], ["S", "2e", 0.151, 0.25, 0.6497]], "relaxed_in": "r²SCAN+rVV10", "starting_structure": "a calculated one from the Alexandria database"}, "values": {"plasma_frequency_eV": 2.24, "rms_fermi_velocity_1e5_m_per_s": 3.17, "resistivity_times_mean_free_path_1e-16_ohm_m2": 34.1, "lowest_plasma_frequency_eV": 1.41, "highest_plasma_frequency_eV": 3.2, "resistivity_times_mean_free_path_along_best_axis_1e-16_ohm_m2": 17.9, "resistivity_times_mean_free_path_along_worst_axis_1e-16_ohm_m2": 71.7}, "ground_state": {"method": "r²SCAN+rVV10", "program": "dft", "energy_above_hull_meV_per_atom": 64, "magnetic_order": "antiferromagnetic", "kind_of_order_is_decided_in_this_method": false}, "notes_on_the_results": {"notes": ["The plasma frequency is 3.20 eV along b, 1.67 at 15° from the normal to the bc plane and 1.41 at 15° from c, with a root mean square of 2.24. On their own k-mesh, these sums have 0.49 states per eV and atom at the Fermi level.", "The resistivity times λ is 17.9 × 10⁻¹⁶ Ω m² along b, 55.4 at 15° from the normal to the bc plane and 71.7 at 15° from c, with a harmonic mean of 34.1.", "The remaining notes are on the crystal's structure and ground state.", "Another structure of this formula, one built by analogy with a form of Zr₃GaS, in space group Cmcm, lies 54 meV per atom below the crystal.", "The magnetic order is undecided, since the lowest states are too close to rank with confidence. Only some starts reach its moments, and DFT often gives such a metal moments that the real one lacks, so this one's may not be real."]}, "run_times": {"this_property": ["r²SCAN+rVV10 single point with band energies, 5 runs (20 atoms, 180 k-points, spin-polarised): from 79 s (bands at 46 k-points) to 5.0 min (bands at 326 k-points) on 16 vCPUs, summing to 14 min.", "BoltzTraP2, band interpolation and Boltzmann transport, 3 runs (20 atoms, 24 bands): from 4 s (326 irreducible k-points) to 7 s (130 irreducible k-points) on 4 vCPUs (Intel Xeon), summing to 17 s.", "Together these used 3.8 vCPU-hours."]}}